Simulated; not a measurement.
{"formula": "Bi2O2(SeO3)", "space_group": "Aem2", "property": "point defect", "of": {"defect": "interstitial H"}, "method": {"name": "r²SCAN+rVV10 supercell at one k-point, searched from several starting structures in PBEsol, corrected for its size, and set against HSE06's band edges", "program": "VASP 6.6.1, with our DFT code for the band edges and the permittivity, and pydefect 0.10.1 for the correction", "known_error": "Hydrogen's levels were 0.07 eV from measured ones on average in eight semiconductors, though in wide gaps it came out deep where a shallow state is also seen; formation energies were 0.5 eV off for Schottky and Frenkel pairs, nearly all in halides, and a like calculation of neutral oxygen vacancies was 0.8 eV off."}, "notes": ["Charges from +1 to −1 were calculated, in a supercell of 96 atoms whose images lie 11.3 Å apart. There, at one mean-value k-point, away from Γ, VASP relaxed eleven defect structures with PBEsol, and then, with r²SCAN+rVV10, the best at each charge that the defect held. A relaxation stops, often at its first step in the second functional, once it is predicted to gain under 4 meV more in the first or 8 meV in the second, and that gain is counted. One that runs out of steps may have up to 50 meV left. The size correction (after Kumagai and Oba) uses a static permittivity taken as 14 to 117 by axis. In our DFT code's perturbation theory with r²SCAN a polar vibration is too near zero in frequency to fix the permittivity, and that vibration is taken as real and very soft.", "Only its likeliest places were calculated, so a lower one may have been missed. Only the nearest neighbours are listed, so longer bonds may be left out. In such a compound of Bi, HSE06's gap may be too wide as well as too narrow, and the levels' depths err with it. The edges' error also passes into the formation energies of charged states, and of those with a shallow or localised carrier.", "The remaining notes are on the crystal's structure and ground state.", "Without spin–orbit coupling, a wide gap in r²SCAN+rVV10 of an oxide of Bi is typically within about 10% of the measured edge of absorption.", "With spin–orbit coupling a gap in r²SCAN+rVV10 is usually too narrow, so it needn't be nearer the real one than the gap without."], "caution": "The crystal's structure or ground state is in some doubt; see the notes after the results.", "structure": {"cell": {"a": 11.324, "b": 16.244, "c": 5.475}, "sites": [["Bi", "4c", 0.1193, 0.25, 0], ["Bi", "4c", 0.379, 0.25, 0.4682], ["Bi", "8d", 0.1113, 0.0851, 0.4653], ["Se", "8d", 0.3599, 0.0852, 0.9533], ["O", "4a", 0, 0, 0.2499], ["O", "4c", 0.2045, 0.25, 0.3635], ["O", "8d", 0.0109, 0.1625, 0.1958], ["O", "8d", 0.2301, 0.0548, 0.0796], ["O", "8d", 0.3029, 0.1565, 0.7525], ["O", "8d", 0.4221, 0.1452, 0.1732]], "relaxed_in": "r²SCAN+rVV10", "starting_structure": "a measured one from the Crystallography Open Database"}, "values": {"host_band_gap_eV": 4.06, "stable_charges": [1, -1], "transition_levels": [{"charges": "+1/-1", "above_valence_band_eV": 2.88, "below_conduction_band_eV": 1.18}], "formation_energy_with_fermi_level_at_valence_band_top_eV": {"+1": -1.32, "-1": 4.45}, "formation_energy_with_fermi_level_in_mid_gap_eV": 0.71, "growth_for_these_energies": {"favours_the_defect": "most", "chemical_potentials_from_elements_at_0_K_eV": {"H": -0.85}, "in_equilibrium_with": ["solid H₂O from the Materials Project", "solid Bi₂O₂Se from the Materials Project"]}}, "ground_state": {"method": "r²SCAN+rVV10", "program": "our DFT code", "energy_above_hull_meV_per_atom": 0, "magnetic_order": "none"}, "notes_on_the_results": {"notes": ["Aligned by the mean electrostatic potential, HSE06's valence-band top lies 0.46 eV below r²SCAN+rVV10's, and its conduction-band bottom 0.30 eV above r²SCAN+rVV10's, whose gap is 3.30 eV with the supercell's settings. These values leave out spin–orbit coupling, which narrows the ground state's gap by 0.34 eV. Unless it is said below, a deep level stays put while those edges move, so its depth changes by that edge's shift.", "The level (+1/−1) takes more than one electron at once (negative U), and there the charge 0 lies 1.17 eV higher by a hydrogen-like estimate.", "At a charge of +1, it has 1 O at 1.00 Å. At a charge of −1, it has 1 Se at 1.52 Å.", "From H₂ gas at 1000 K and 1 bar, whatever else that would form, H⁺ costs −1.46 eV with the Fermi level at the valence-band top.", "H₂ and O₂ are taken as no richer than at 1000 K and 1 bar, and all else is at 0 K. Steam and hydrogen's other gaseous compounds are counted only as solids at 0 K, so in a crystal that hydrogen reduces easily the true formation energy is higher. With the Fermi level less than 1.32 eV above the valence-band top its energy is below zero, so it would form until it had pushed the Fermi level back.", "The remaining notes are on the crystal's structure and ground state.", "The ground state's band edges weren't searched for again with spin–orbit coupling, so its gap with that may be too wide."]}, "run_times": {"this_property": ["Our DFT code, r²SCAN single point, 2 runs (32 atoms): 33 s (24 k-points) and 1.7 min (96 k-points) on 4 vCPUs (Intel Xeon 6975P-C).", "Our DFT code, r²SCAN single point with band energies, 4 runs (32 atoms): from 38 s (24 k-points, bands at 15 k-points) to 1.9 min (24 k-points, bands at 50 k-points) on 4 vCPUs, summing to 4.9 min.", "Our DFT code, HSE06 single point with band energies (32 atoms, 12 k-points, bands at 3 k-points): 2.4 min on 16 vCPUs (AMD EPYC).", "Our DFT code, r²SCAN DFPT Γ-point phonons, permittivity and Born charges with their ground state (32 atoms, 24 k-points, further k-points of its own for the field's response): 2.2 min on 16 vCPUs (AMD EPYC).", "Our DFT code, r²SCAN DFPT Γ-point phonons with their ground state (32 atoms, 80 k-points): 7.8 min on 16 vCPUs (Intel Xeon).", "pydefect, finite-size charge corrections, 12 runs: 2 to 5 s each on 4 vCPUs (AMD EPYC), summing to 35 s.", "Its runs, timed or not, include those on the perfect crystal, and any on an element, but not those behind its hull of competing phases."]}}